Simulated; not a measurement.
{"formula": "LaIrSi", "space_group": "P2_13", "property": "relaxed structure and formation energy", "method": {"name": "r²SCAN", "program": "our DFT code", "known_error": "On alloys and other crystals with few anions or none in our tests, it missed measured formation enthalpies by 0.05 eV per atom and volumes by 1.5% on average."}, "notes": ["A learned potential took the relaxation's first steps, and DFT finished it. No distortion of lower symmetry was looked for, except any that an order of spins or orbitals brings, so the crystal may be unstable against one.", "The values with spin–orbit coupling rest on a further run, with no atom moved. All the others leave it out. In our tests on six compounds, our DFT code and VASP differed by 0.01 eV per atom on average in the coupling's effect on the formation energy.", "The hull is built from a list of measured and predicted phases of these elements, in the same method. Most of those were relaxed by a learned potential and then loosely by DFT, which in a few left the potential's cell as it was.", "In our tests the cohesive energies of 22 transition metals missed by 0.4 eV per atom on average, and a compound carries its elements' errors in proportion.", "The states at the Fermi level are averaged over about 0.1 eV.", "The formation energy is relative to double hcp La, fcc Ir and diamond Si."], "structure": {"cell": {"a": 6.412}, "sites": [["La", "4a", 0.1114, 0.1114, 0.1114], ["Ir", "4a", 0.8247, 0.8247, 0.8247], ["Si", "4a", 0.4069, 0.4069, 0.4069]], "relaxed_in": "r²SCAN", "before_relaxation": {"source": "a measured one from the Crystallography Open Database", "space_group": "P2_13", "cell": {"a": 6.363}, "sites": [["La", "4a", 0.1175, 0.1175, 0.1175], ["Ir", "4a", 0.827, 0.827, 0.827], ["Si", "4a", 0.411, 0.411, 0.411]]}}, "values": {"formation_energy_eV_per_atom": -1.099, "energy_above_hull_meV_per_atom": 0, "cohesive_energy_eV_per_atom": 6.34, "band_gap_eV": 0.0, "states_at_fermi_level_per_eV_per_atom": 0.31, "unenhanced_sommerfeld_coefficient_mJ_per_K2_per_mol_of_atoms": 0.72, "density_g_per_cm3": 9.05, "volume_Å3_per_atom": 21.97, "magnetic_order": "none", "formation_energy_with_spin_orbit_eV_per_atom": -1.088, "band_gap_with_spin_orbit_eV": 0.0, "states_at_fermi_level_with_spin_orbit_per_eV_per_atom": 0.31, "dimensions_of_bonding": 3, "is_polar": false, "nearest_neighbours_Å": {"Ir–Si": 2.33, "La–Ir": 3.14}, "neighbours": {"La": "4 Ir (3 at 3.14 and 1 at 3.18 Å), 7 Si (1 at 3.28, 3 at 3.36 and 3 at 3.57 Å) and 6 La at 3.93 Å [3 more Ir at 3.89 Å]", "Ir": "3 Si at 2.33 Å and 4 La (3 at 3.14 and 1 at 3.18 Å)", "Si": "3 Ir at 2.33 Å and 7 La (1 at 3.28, 3 at 3.36 and 3 at 3.57 Å)"}, "shortest_distances_of_other_pairs_Å": {"Si–Si": 3.97}, "lowest_mixture_of_other_formulas": [{"formula": "La3Ir4Si4", "space_group": "Immm", "share_of_atoms": 0.611, "formation_energy_eV_per_atom": -1.079, "structure_is_from": "OQMD"}, {"formula": "La3Ir2Si2", "space_group": "Cmcm", "share_of_atoms": 0.389, "formation_energy_eV_per_atom": -0.956, "structure_is_by_analogy": true}], "energy_above_that_mixture_meV_per_atom": -68}, "measured": ["Measured at an unlisted temperature: a = 6.363 Å (Klepp and Parthé, Acta Crystallographica B 38, 1541, 1982; COD 2107015). The relaxed volume is 2.3% larger. In the measured cell, the relaxed fractional coordinates put every atom within 0.07 Å of its measured place.", "The measured Debye temperature is 205 K, from the low-temperature heat capacity, on a polycrystal (Kneidinger, thesis, 2014).", "The measured Sommerfeld coefficient is 2.8 mJ/K² per mole of formula units, at a low temperature, from the heat capacity, on a polycrystal (Kneidinger et al., arXiv:1906.00832, 2019).", "Measured: Sommerfeld coefficient 0.933 mJ/(K² mol of atoms) (at a low temperature, from the heat capacity, on a polycrystal).", "Measured: band gap 0 eV (LaIrSi (ZrOS) type, a metal, no gap).", "Measured: volume 21.47 Å³/atom (diffraction)."], "notes_on_the_results": {"notes": ["Learned potentials relaxed some other structures of this formula and put them higher, and DFT didn't calculate them, so one may still be lower. The nearest are in space groups I4_1md and P4/nmm, and are estimated to lie about 55 and 100 meV per atom higher.", "The relaxed crystal is itself among the listed phases, one from the Materials Project, and the Materials Project or the COD lists a sample in its space group.", "No lower state came from starting with parallel spins."]}, "run_times": {"relaxation_and_ground_state": ["Our DFT code, r²SCAN single point, 5 runs (12 atoms): from 6 s (128 k-points, light settings) to 25 s (128 k-points, spin-polarised, light settings) on 4 vCPUs (AMD EPYC), summing to 70 s.", "Our DFT code, r²SCAN relaxation (12 atoms, 128 k-points, 3 steps): 17 s on 4 vCPUs (AMD EPYC).", "Our DFT code, r²SCAN single point with band energies, 2 runs (12 atoms, 250 k-points): 8 s (bands at 60 k-points) and 19 s (bands at 196 k-points) on 16 vCPUs (AMD EPYC).", "Our DFT code, r²SCAN single point with band energies (12 atoms, 250 k-points, bands at 17 k-points): 22 s on 4 vCPUs (AMD EPYC).", "Our DFT code, r²SCAN single point with density of states (12 atoms, 5×5×5 k-mesh, 10×10×10 k-mesh for the density of states): 11 s on 16 vCPUs (AMD EPYC).", "Our DFT code, r²SCAN+SOC single point with density of states (12 atoms, 5×5×5 k-mesh, 10×10×10 k-mesh for the density of states): 68 s on 16 vCPUs (AMD EPYC).", "Together these used 36 vCPU-minutes."]}}